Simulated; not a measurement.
{"formula": "CaAuGe", "space_group": "Imm2", "property": "relaxed structure and formation energy", "method": {"name": "r²SCAN", "program": "our DFT code", "known_error": "On alloys and other crystals with few anions or none in our tests, it missed measured formation enthalpies by 0.05 eV per atom and volumes by 1.5% on average. Its competing phases and elements may have used any of our builds. Put on one zero, their energies agreed within 0.13 meV per atom in nine of ten, but about one magnetic run in fifty ended in another state."}, "notes": ["A learned potential took the relaxation's first steps, and DFT finished it. No distortion of lower symmetry was looked for, except any that an order of spins or orbitals brings, so the crystal may be unstable against one.", "The values with spin–orbit coupling rest on a further run, with no atom moved. All the others leave it out. In our tests on six compounds, our DFT code and VASP differed by 0.01 eV per atom on average in the coupling's effect on the formation energy.", "The hull is built from a list of measured and predicted phases of these elements, in the same method. Most of those were relaxed by a learned potential and then loosely by DFT, which in a few left the potential's cell as it was.", "In our tests the cohesive energies of 22 transition metals missed by 0.4 eV per atom on average, and a compound carries its elements' errors in proportion.", "The states at the Fermi level are averaged over about 0.1 eV.", "A label such as Ca1 counts that element's sites, in the structure's order.", "The formation energy is relative to fcc Ca, fcc Au and diamond Ge."], "structure": {"cell": {"a": 4.54, "b": 7.076, "c": 7.831}, "sites": [["Ca", "2a", 0, 0, 0], ["Ca", "2b", 0, 0.5, 0.0655], ["Au", "4d", 0, 0.224, 0.3685], ["Ge", "4d", 0, 0.3096, 0.7009]], "relaxed_in": "r²SCAN", "before_relaxation": {"source": "a calculated one from the Open Quantum Materials Database", "space_group": "Imm2", "cell": {"a": 4.578, "b": 7.122, "c": 7.896}, "sites": [["Ca", "2a", 0, 0, 0], ["Ca", "2b", 0, 0.5, 0.0668], ["Au", "4d", 0, 0.2225, 0.3702], ["Ge", "4d", 0, 0.3099, 0.7013]]}}, "values": {"formation_energy_eV_per_atom": -0.784, "energy_above_hull_meV_per_atom": 0, "cohesive_energy_eV_per_atom": 3.91, "band_gap_eV": 0.0, "states_at_fermi_level_per_eV_per_atom": 0.27, "unenhanced_sommerfeld_coefficient_mJ_per_K2_per_mol_of_atoms": 0.63, "density_g_per_cm3": 8.18, "volume_Å3_per_atom": 20.96, "magnetic_order": "none", "formation_energy_with_spin_orbit_eV_per_atom": -0.799, "band_gap_with_spin_orbit_eV": 0.0, "states_at_fermi_level_with_spin_orbit_per_eV_per_atom": 0.26, "dimensions_of_bonding": 3, "is_polar": true, "nearest_neighbours_Å": {"Au–Ge": 2.63, "Ca–Au": 3.07, "Ca–Ge": 3.07}, "neighbours": {"Ca1": "6 Ge (4 at 3.07 and 2 at 3.21 Å), 6 Au (4 at 3.17 and 2 at 3.29 Å) and 2 Ca at 3.57 Å", "Ca2": "6 Au (2 at 3.07 and 4 at 3.17 Å), 6 Ge (2 at 3.16 and 4 at 3.33 Å) and 2 Ca at 3.57 Å", "Au": "3 Ge (2 at 2.63 and 1 at 2.67 Å), 6 Ca (1 at 3.07, 4 at 3.17 and 1 at 3.29 Å) and 1 Au at 3.17 Å", "Ge": "3 Au (2 at 2.63 and 1 at 2.67 Å), 1 Ge at 2.69 Å and 6 Ca at 3.07 to 3.33 Å"}, "lowest_mixture_of_other_formulas": [{"formula": "Ca4Au5Ge3", "space_group": "Cm", "share_of_atoms": 0.667, "formation_energy_eV_per_atom": -0.779, "structure_is_from": "the Materials Project"}, {"formula": "Ca2AuGe3", "space_group": "Fddd", "share_of_atoms": 0.333, "formation_energy_eV_per_atom": -0.669, "structure_is_from": "Alexandria"}], "energy_above_that_mixture_meV_per_atom": -42}, "measured": ["Measured on CaGeAu (Pnma): volume 20.76 Å³/atom (diffraction)."], "notes_on_the_results": {"notes": ["Another structure of this formula, a measured one (COD 1510058) in space group Pnma, lies 4 meV per atom below the crystal, which counts as a tie, and has nearly the same volume.", "No lower state came from starting with parallel spins."]}, "run_times": {"relaxation_and_ground_state": ["The learned potential PET-MAD, first guess at the structure, which DFT may not use (6 atoms): 17 s on 4 vCPUs (AMD EPYC).", "Our DFT code, r²SCAN single point, 5 runs (6 atoms): from 11 s (75 k-points, spin-polarised) to 27 s (768 k-points) on 4 vCPUs (AMD EPYC), summing to 82 s.", "Our DFT code, r²SCAN relaxation (6 atoms, 320 k-points, 5 steps): 26 s on 4 vCPUs (AMD EPYC).", "Our DFT code, r²SCAN single point with band energies (6 atoms, 360 k-points, bands at 317 k-points): 15 s on 16 vCPUs (AMD EPYC).", "Our DFT code, r²SCAN single point with density of states (6 atoms, 192 k-points, 1,536-point k-mesh for the density of states): 28 s on 4 vCPUs (AMD EPYC).", "Our DFT code, r²SCAN+SOC single point with density of states (6 atoms, 192 k-points, 1,536-point k-mesh for the density of states): 30 s on 16 vCPUs (AMD EPYC).", "Together these used 22 vCPU-minutes."]}}